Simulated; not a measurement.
{"formula": "ZnCl2", "space_group": "Pna2_1", "property": "electric field gradients and quadrupole couplings", "method": {"name": "r²SCAN+rVV10", "program": "dft", "known_error": "In our tests on 74 crystals, 83 quadrupole couplings of various elements lay typically 10% from the measured ones, and within 25% four times in five, though small ones can be far off."}, "notes": ["The gradients are for atoms at rest. Vzz is the tensor's principal value of largest size. A coupling is the size of eQVzz/h, for the isotope's tabulated quadrupole moment Q (Stone, IAEA, INDC(NDS)-0833, 2021). A site's number counts its element's sites in the structure's order.", "The remaining notes are on the crystal's structure and ground state.", "The gap of a halide in r²SCAN+rVV10 is typically 25 to 35% too narrow, by our tests."], "caution": "Some of these results are doubtful; see the notes after them.", "values": {"sites": {"Zn": {"Vzz_1e21_V_per_m2": -0.42, "asymmetry": 0.68, "isotope": "67Zn", "quadrupole_coupling_size_MHz": 1.23, "highest_NQR_line_MHz": 0.342}, "Cl1": {"Vzz_1e21_V_per_m2": -12.2, "asymmetry": 0.86, "Vzz_axis": "at 90° to its shortest bond (to Zn)", "isotope": "35Cl", "quadrupole_coupling_size_MHz": 24.2, "highest_NQR_line_MHz": 13.5}, "Cl2": {"Vzz_1e21_V_per_m2": -12.3, "asymmetry": 0.79, "Vzz_axis": "at 90° to its shortest bond (to Zn)", "isotope": "35Cl", "quadrupole_coupling_size_MHz": 24.3, "highest_NQR_line_MHz": 13.4}}}, "structure": {"cell": {"a": 6.367, "b": 7.518, "c": 6.055}, "sites": [["Zn", "4a", 0.0839, 0.125, 0], ["Cl", "4a", 0.0751, 0.1259, 0.3755], ["Cl", "4a", 0.0807, 0.6268, 0.3744]], "relaxed_in": "r²SCAN+rVV10", "starting_structure": "a calculated one from the Materials Project"}, "ground_state": {"method": "r²SCAN+rVV10", "program": "dft", "energy_above_hull_meV_per_atom": 0, "magnetic_order": "none"}, "notes_on_the_results": {"notes": ["By Löwdin's projections, Cl1's p orbital along the axis of Vzz holds 1.98 electrons, and the two across it 1.83 each on average; Cl2's p orbital along the axis of Vzz holds 1.98 electrons, and the two across it 1.83 each on average. These counts move charge from anions to cations, so they compare only between sites with like neighbours, and to about 0.03 electron. In our tests an imbalance of under 0.2 electron followed the gradient poorly.", "Where the asymmetry is near 1, Vzz's sign and axis say little."]}, "run_times": {"this_property": ["r²SCAN+rVV10 single point with electric field gradients (12 atoms, 150 k-points): 30 s on 4 vCPUs (AMD EPYC).", "r²SCAN+rVV10 single point (12 atoms, 150 k-points): 34 s on 4 vCPUs (AMD EPYC).", "Together these used 4.3 vCPU-minutes."]}}